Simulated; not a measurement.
{"formula": "Cu2MnTi3(PO4)6", "space_group": "P1", "property": "magnetic ground state among collinear orders", "method": {"name": "r²SCAN+U (U = 1.7 eV on Mn and 1.4 eV on Ti)", "program": "dft", "known_error": "On oxides and halides with a U in our tests, it told rightly whether a magnet has a net moment or is an antiferromagnet in 158 of 184, missed measured ordered moments by 0.3 μB on average, and gave an order to 10 of 11 that really have none. Its competing phases and elements may have used any of our builds. Put on one zero, their energies agreed within 0.13 meV per atom in nine of ten, but about one magnetic run in fifty ended in another state."}, "notes": ["The moments are spins alone, and a site's is that within a sphere whose radius is about 0.4 of its atom's shortest bond.", "A label such as Cu2 counts that element's sites, in the structure's order.", "The polarisation is averaged over about 0.1 eV.", "r²SCAN binds monovalent Cu in oxides too weakly against divalent Cu and the metal, by about 0.1 eV for each Cu atom in our test against measurement. So it makes Cu₂O unstable against CuO and Cu, though the real one is stable.", "With a U, an order of the d orbitals can distort a crystal far more than it really does."], "caution": "Some of these results are doubtful; see the notes after them.", "structure": {"cell": {"a": 8.342, "b": 8.508, "c": 8.546, "alpha": 118.57, "beta": 90.96, "gamma": 119.24}, "sites": [["Cu", "1a", 0, 0, 0], ["Cu", "1a", 0.4986, 0.0021, 0.5094], ["Mn", "1a", 0.6372, 0.7132, 0.3567], ["Ti", "1a", 0.1415, 0.7153, 0.8607], ["Ti", "1a", 0.3567, 0.2879, 0.648], ["Ti", "1a", 0.8573, 0.2898, 0.1468], ["P", "1a", 0.0422, 0.7949, 0.257], ["P", "1a", 0.2525, 0.5116, 0.4658], ["P", "1a", 0.4457, 0.2093, 0.9642], ["P", "1a", 0.551, 0.7886, 0.0391], ["P", "1a", 0.7444, 0.4955, 0.5381], ["P", "1a", 0.9521, 0.2152, 0.7554], ["O", "1a", 0.0128, 0.4463, 0.8301], ["O", "1a", 0.0657, 0.8252, 0.0923], ["O", "1a", 0.089, 0.3388, 0.2754], ["O", "1a", 0.1149, 0.1928, 0.6898], ["O", "1a", 0.1869, 0.622, 0.6247], ["O", "1a", 0.238, 0.968, 0.4218], ["O", "1a", 0.2475, 0.0162, 0.9331], ["O", "1a", 0.3128, 0.3889, 0.5082], ["O", "1a", 0.3895, 0.8128, 0.9927], ["O", "1a", 0.4169, 0.6919, 0.4531], ["O", "1a", 0.4394, 0.1857, 0.7729], ["O", "1a", 0.4709, 0.4127, 0.1161], ["O", "1a", 0.5073, 0.5708, 0.8767], ["O", "1a", 0.5559, 0.8092, 0.2273], ["O", "1a", 0.5779, 0.316, 0.5526], ["O", "1a", 0.613, 0.1906, 0.0094], ["O", "1a", 0.6899, 0.6249, 0.5046], ["O", "1a", 0.7482, 0.9717, 0.0592], ["O", "1a", 0.7591, 0.0562, 0.5974], ["O", "1a", 0.805, 0.3768, 0.3777], ["O", "1a", 0.8829, 0.8212, 0.3156], ["O", "1a", 0.9057, 0.6574, 0.7303], ["O", "1a", 0.9415, 0.1835, 0.9193], ["O", "1a", 0.9947, 0.5703, 0.1947]], "relaxed_in": "r²SCAN+U (U = 1.7 eV on Mn and 1.4 eV on Ti)", "starting_structure": "a calculated one from the Materials Project"}, "values": {"magnetic_order": "ferrimagnetic", "kind_of_order_is_decided_in_this_method": false, "net_moment_μB_per_formula_unit": 3.0, "magnetisation_T": 0.08, "site_moments_μB": {"Cu2": -0.47, "Cu1": -0.39, "Mn": 3.34, "O12": 0.04}, "spin_polarisation_at_fermi_level_percent": 100, "whole_band_gap_of_the_insulating_spin_eV": 2.23, "list_of_orders": [{"order": "the ground state's order (spins opposed in all of the Cu2–Mn pairs at 2.97 Å, all of the Cu1–Mn pairs at 4.95 Å and all at 4.99 Å)", "energy_meV_per_magnetic_atom": -3.4}, {"order": "spins opposed in all of the Cu2–Mn pairs at 2.97 Å, all of the Cu1–Mn pairs at 4.95 Å and none at 4.99 Å", "energy_meV_per_magnetic_atom": -2.9}, {"order": "spins opposed in all of the Cu2–Mn pairs at 2.97 Å, none of the Cu1–Mn pairs at 4.95 Å and all at 4.99 Å", "energy_meV_per_magnetic_atom": -2.4}, {"order": "parallel spins", "energy_meV_per_magnetic_atom": 0}]}, "ground_state": {"method": "r²SCAN+U", "program": "dft", "energy_above_hull_meV_per_atom": 39}, "notes_on_the_results": {"notes": ["By their coarse meshes of k-points, the list's energies can be several meV off.", "The crystal's relaxation began in space group R3 with 36 atoms in the primitive cell, and didn't keep that symmetry.", "The magnetic order is undecided, since the lowest states are too close to rank with confidence. One of them has opposed spins and no net moment, and the values are for another. Spins are opposed in all of the Cu2–Mn pairs at 2.97 Å.", "This is the lowest state found from 32 collinear starts. The list's distances and energies, per Cu or Mn atom, are from rougher runs with fewer k-points, on the structure relaxed from parallel spins. With the two compared states relaxed and with the full k-points, this state lies 3.7 meV per Cu or Mn atom below parallel spins. The list leaves out further states, from −2.2 up.", "The electrons with a U may settle in several states, and this is the lowest that a search found in this cell. The orbitals with a U have less symmetry than the starting structure, and the atoms were free to follow. A run that starts from free atoms' orbitals, with high parallel spins, ends instead in another metallic state. That lies 6 meV per atom above the lowest state that a search of the orbitals finds, with both on a starting guess that a learned potential had relaxed and DFT hadn't.", "The ground state's Fermi level lies less than 0.1 eV above a gap of about 0.6 eV, with 1 electron between them for every 36 atoms, and less than 0.1 eV below a gap of about 0.4 eV, with 1 hole between them for every 36 atoms. It is a half-metal, with its gap in the minority spin.", "The crystal comes out as a metal with its U, which suits insulators: a U favours moments, and an order of charges or orbitals that would open a gap can be missed."]}}